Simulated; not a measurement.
{"formula": "Nd2Zr2O7", "space_group": "Fd-3m", "property": "relaxed structure and ground state", "method": {"name": "vdW-DF-cx", "program": "VASP 6.6.1", "in_general": "The crystal is relaxed with density functional theory in VASP, a plane-wave PAW code, using vdW-DF-cx, a nonlocal van der Waals functional, with spin. DFT starts from a learned potential's guess (PET-MAD or PET-OMat) where that lies near the starting structure, and from the starting structure too where the guess goes far. A few collinear magnetic orders are tried wherever a moment survives, and the relaxation keeps the starting symmetry unless such an order lowers it. All this is at 0 K, for perfectly ordered crystals, without zero-point energy, spin–orbit coupling or a Hubbard U. VASP gives the energies, forces and stresses, and our own optimiser moves the atoms and the cell, with the stress corrected for the finite cutoff.", "caveats": ["Holding 4f in the core can leave false steps in formation energy against La and Lu, which keep it in the valence. We haven't measured them in vdW-DF-cx. A frozen 4f shell overstates the lanthanides' contraction. In our r²SCAN tests against measured cells, insulators' volumes were typically 2% too large with Pr or Nd and 1 to 2% too small with Dy to Tm, against 0.5% too large with Y, La or Lu.", "Our PAW files hold the 4f electrons of Nd in the core, as those of a trivalent ion, so its 4f moments and levels are left out unless a method treats that shell by name."]}, "notes": ["Nd is calculated as trivalent, with its 4f electrons held in the core, so their moment and levels are left out.", "Holding 4f in the core can leave false steps in formation energy against La and Lu, which keep it in the valence. We haven't measured them in vdW-DF-cx. A frozen 4f shell overstates the lanthanides' contraction. In our r²SCAN tests against measured cells, insulators' volumes were typically 2% too large with Pr or Nd and 1 to 2% too small with Dy to Tm, against 0.5% too large with Y, La or Lu."], "values": {"volume_Å3_per_atom": 13.79, "density_g_per_cm3": 6.38, "formation_energy_eV_per_atom": -3.579, "band_gap_eV": 3.5, "least_direct_gap_eV": 3.5, "magnetic_order_without_4f_moments": "none"}, "structure": {"origin_choice": 2, "cell": {"a": 10.667}, "sites": [["Nd", "16c", 0, 0, 0], ["Zr", "16d", 0.5, 0.5, 0.5], ["O", "8a", 0.125, 0.125, 0.125], ["O", "48f", 0.4147, 0.125, 0.125]], "relaxed_in": "vdW-DF-cx", "starting_structure": "a measured one from the Crystallography Open Database", "before_relaxation": {"space_group": "Fd-3m", "origin_choice": 2, "cell": {"a": 10.684}, "sites": [["Nd", "16c", 0, 0, 0], ["Zr", "16d", 0.5, 0.5, 0.5], ["O", "8a", 0.125, 0.125, 0.125], ["O", "48f", 0.4154, 0.125, 0.125]]}}, "measured": ["Measured at an unlisted temperature: a = 10.684 Å (Physica Status Solidi, Sectio B: Basic Research 101, 765, 1980; COD 1530978). The relaxed volume is 0.5% smaller. In the measured cell, the relaxed fractional coordinates put every atom within 0.01 Å of its measured place."], "notes_on_the_results": {"notes": ["Relaxed Nd₂Zr₂O₇: space group Fd-3m, 22 atoms in the primitive cell, 13.79 Å³ per atom, 6.38 g/cm³", "Neighbours: Nd has 8 O (2 at 2.31 and 6 at 2.58 Å). Zr has 6 O at 2.09 Å [ZrO₆ octahedron, angles 82 to 98°]. O1 has 4 Nd at 2.31 Å. O2 has 2 Zr at 2.09 Å (128° apart) and 2 Nd at 2.58 Å. The shortest Nd–Nd distance is 3.77 Å, Nd–Zr 3.77 Å and Zr–Zr 3.77 Å.", "Formation energy: −3.579 eV per atom, from double hcp Nd (space group P6_3/mmc), hcp Zr (space group P6_3/mmc) and O₂ molecules.", "Magnetism: no moments survive from a start with parallel spins. Nd's 4f moment is left out, since its 4f electrons are held in the core.", "Band gap (vdW-DF-cx): 3.50 eV, direct, at Γ. The valence bands are as high at X, to within 0.01 eV."]}, "run_times": {"this_calculation": ["The learned potential PET-OMat, first guess at the structure, which DFT may not use (22 atoms): 9 s on 4 vCPUs (AMD EPYC).", "VASP, vdW-DF-cx single point, 2 runs (22 atoms): 30 s (4×4×4 k-mesh) and 52 s (16 k-points, spin-polarised, light settings) on 32 vCPUs (AMD EPYC).", "The learned potential PET-OMat, finite-difference Hessian to precondition DFT's relaxation (22 atoms): 15 s on 4 vCPUs (AMD EPYC).", "VASP, vdW-DF-cx relaxation (22 atoms, 16 k-points, 3 steps): 43 s on 32 vCPUs (AMD EPYC).", "VASP, vdW-DF-cx single point with band energies (22 atoms, 3×3×3 k-mesh, bands at 25 k-points): 83 s on 32 vCPUs (AMD EPYC).", "Together these used 1.9 vCPU-hours."]}}